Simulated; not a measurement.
{"formula": "Rh3PdPt12", "space_group": "P4/mmm", "property": "magnetic ground state among collinear orders", "method": {"name": "r²SCAN", "program": "dft", "known_error": "On metals with no moment on V to Ni or in an f shell in our tests, it told rightly whether a magnet has a net moment or is an antiferromagnet in 4 of 7, gave moments to 7 of 18 that have no magnetic order, and made weak magnets' moments several times too large. Its competing phases and elements may have used any of our builds. Put on one zero, their energies agreed within 0.13 meV per atom in nine of ten, but about one magnetic run in fifty ended in another state."}, "notes": ["The moments are spins alone, and a site's is that within a sphere whose radius is about 0.4 of its atom's shortest bond.", "A label such as Rh1 counts that element's sites, in the structure's order.", "r²SCAN can give a metal moments that are too large, or that the real one lacks, and can choose the wrong order."], "caution": "Some of these results are doubtful; see the notes after them.", "values": {"magnetic_order": "ferromagnetic", "kind_of_order_is_decided_in_this_method": true, "net_moment_μB_per_formula_unit": 7.87, "magnetisation_T": 0.38, "site_moments_μB": {"Rh1": 0.66, "Rh2": 1.05, "Pd": 0.34, "Pt1": 0.41, "Pt2": 0.42, "Pt3": 0.44, "Pt4": 0.43, "Pt5": 0.4}, "spin_polarisation_at_fermi_level_percent": -8, "list_of_orders": [{"order": "parallel spins (0.3 μB on only 7/12 of the Pt)", "energy_meV_per_magnetic_atom": -0.9}, {"order": "parallel spins", "energy_meV_per_magnetic_atom": 0}, {"order": "spins opposed in half of the Rh1–Rh2 pairs at 3.90 Å (0.3 to 0.8 μB on Rh and 0.2 μB on only 2/3 of the Pt)", "energy_meV_per_magnetic_atom": 11.6}, {"order": "no moments", "energy_meV_per_magnetic_atom": 25}]}, "structure": {"cell": {"a": 3.915, "c": 15.68}, "sites": [["Rh", "1a", 0, 0, 0], ["Rh", "2g", 0, 0, 0.2488], ["Pd", "1b", 0, 0, 0.5], ["Pt", "1c", 0.5, 0.5, 0], ["Pt", "1d", 0.5, 0.5, 0.5], ["Pt", "2h", 0.5, 0.5, 0.249], ["Pt", "4i", 0, 0.5, 0.1245], ["Pt", "4i", 0, 0.5, 0.3729]], "relaxed_in": "r²SCAN", "starting_structure": "a calculated one from the Alexandria database"}, "ground_state": {"method": "r²SCAN", "program": "dft", "energy_above_hull_meV_per_atom": 6}, "notes_on_the_results": {"notes": ["By their coarse meshes of k-points, the list's energies can be several meV off.", "The polarisation is averaged over about 0.1 eV, and is negative since it favours the minority spin.", "No state is clearly lower than this one, of those found from 75 collinear starts. The list's distances and energies, per Rh, are from rougher runs with fewer k-points, on the structure relaxed from parallel spins. With the two compared states relaxed and with the full k-points, the lowest of them lies 0.3 meV per Rh below this state, which is too little to count.", "Its bands and formation energy have no values with spin–orbit coupling, since the further runs for that didn't find the crystal's magnetic state again.", "The sizes of their spin moments in μB with the coupling, and in brackets without it, are: Rh 0.00 (0.33 to 0.99), Pd 0.00 (0.33), Pt 0.00 (0.37), net 0.00 (6.83) per formula unit.", "The ground state leaves out spin–orbit coupling, which is strong on Rh, and can change or remove the moments, and with them the order and any gap."]}}